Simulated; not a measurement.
{"formula": "BaVO(H2PO4)(PO4)·H2O", "space_group": "P2_1/c", "property": "effective masses", "method": {"name": "r²SCAN+U without spin–orbit coupling or phonons, as the bare bands' conductivity masses, averaged over each edge's carriers at 300 K", "program": "The DFT code and BoltzTraP2 26.3.1"}, "notes": ["A carrier's mass is the harmonic mean over directions.", "The distance to the next band is the least at one k-point, among the states within 0.1 eV of the edge.", "A density-of-states mass is that of one band with both spins which would hold as many carriers.", "The moments are held in their order, which a real crystal may have lost at 300 K. Another order, even of nearly the same energy, can halve or double a heavy mass.", "Values are capped at 50 mₑ. A heavier mass is only rough, and the interpolation's noise can make it far too light.", "These masses can depend strongly on the U, and with the same U two codes differed by a quarter in one of our tests. Real carriers in such a crystal may hop as small polarons, which are left out.", "Coordinates of k are in the reciprocal axes of the conventional cell.", "The remaining notes are on the crystal's structure and ground state.", "r²SCAN+U can choose the wrong magnetic order, or give one to a crystal that really has none.", "A U can give moments to a compound with one d electron that really has none, as it does the metal SrVO₃, and VO₂, whose ions really pair."], "caution": "Some of these results are doubtful; see the notes after them.", "structure": {"cell": {"a": 10.879, "b": 6.415, "c": 13.975, "beta": 127.23}, "sites": [["Ba", "4e", 0.2058, 0.1393, 0.0525], ["V", "4e", 0.1855, 0.0167, 0.3175], ["H", "4e", 0.0698, 0.6651, 0.9506], ["H", "4e", 0.1408, 0.6432, 0.0859], ["H", "4e", 0.3614, 0.6603, 0.4727], ["H", "4e", 0.38, 0.5833, 0.2262], ["P", "4e", 0.1595, 0.5026, 0.2632], ["P", "4e", 0.4622, 0.6182, 0.1148], ["O", "4e", 0.0172, 0.0127, 0.337], ["O", "4e", 0.0737, 0.0114, 0.1729], ["O", "4e", 0.0881, 0.743, 0.0186], ["O", "4e", 0.2005, 0.1785, 0.8503], ["O", "4e", 0.2166, 0.7014, 0.3416], ["O", "4e", 0.2345, 0.0256, 0.7], ["O", "4e", 0.3276, 0.0153, 0.52], ["O", "4e", 0.3815, 0.0323, 0.3374], ["O", "4e", 0.4379, 0.6542, 0.5633], ["O", "4e", 0.4675, 0.6479, 0.2293]], "relaxed_in": "r²SCAN+U (U = 1 eV on V)", "starting_structure": "a calculated one from the Materials Project"}, "values": {"electron_mass_mₑ": 35, "electron_masses_by_direction_mₑ": {"along b": 14, "at 19° from the normal to the bc plane": "over 50", "at 19° from c": "over 50"}, "electron_density_of_states_mass_mₑ": 15, "effective_density_of_conduction_states_at_300_K_per_cm3": 1.4e+21, "conduction_bottom_at": "zone-boundary point k = (0.5, 0.5, −0.5)", "distance_to_the_next_conduction_band_of_its_spin_eV": 0.0, "distance_to_the_conduction_bottom_of_the_other_spin_eV": 0.75, "hole_mass_mₑ": 11, "hole_masses_by_direction_mₑ": {"along b": 4.0, "at 15° from a": "over 50", "at 15° from the normal to the ab plane": "over 50"}, "hole_density_of_states_mass_mₑ": 7.6, "effective_density_of_valence_states_at_300_K_per_cm3": 5.2e+20, "valence_top_at": "zone-boundary point k = (0.5, 0, 0)", "distance_to_the_next_valence_band_of_its_spin_eV": 0.0, "distance_to_the_valence_top_of_the_other_spin_eV": 1.52}, "ground_state": {"method": "r²SCAN+U", "program": "dft", "energy_above_hull_meV_per_atom": 0, "magnetic_order": "ferromagnetic", "kind_of_order_is_decided_in_this_method": false}, "notes_on_the_results": {"notes": ["Electrons, whose edge lies at the zone-boundary point k = (0.5, 0.5, −0.5): 13.7 mₑ along b, 110 at 19° from the normal to the bc plane and 320 at 19° from c, with a harmonic mean of 35.3. Their density-of-states mass, that of one band with both spins which would hold as many carriers as all their valleys do, is 14.9 mₑ. Two bands of one spin meet at the edge, to within 5 meV. The other spin's edge lies about 0.75 eV higher.", "Holes, whose edge lies at the zone-boundary point k = (0.5, 0, 0): 4.04 mₑ along b, 65 at 15° from a and 450 at 15° from the normal to the ab plane, with a harmonic mean of 11.3. Their density-of-states mass, that of one band with both spins which would hold as many carriers as all their valleys do, is 7.58 mₑ. At the edge's own wavevector, the next band of its spin lies 0.01 eV lower. Among the states within 0.1 eV of the edge, that vertical distance falls to zero. The other spin's edge lies about 1.52 eV lower.", "The gap of these bands, 2.21 eV, is well under HSE06's, 3.91, but HSE06 can overstate the gaps of such compounds, so either may be the nearer.", "The remaining notes are on the crystal's structure and ground state.", "The magnetic order is undecided, since the lowest states are too close to rank with confidence."], "on_the_method": {"known_error": "We have no test on magnets or on bands as narrow as its electrons' and holes', whose masses depend strongly on the functional and the U, and whose real carriers often hop as small polarons."}}, "run_times": {"this_property": ["r²SCAN+U single point with band energies, 7 runs (72 atoms, 72 k-points, spin-polarised): from 51 s (bands at 2 k-points) to 4.0 min (bands at 160 k-points) on 16 vCPUs (AMD EPYC), summing to 20 min.", "BoltzTraP2, band interpolation and Boltzmann transport (72 atoms, 12 bands, 96 irreducible k-points): 3 s on 4 vCPUs (AMD EPYC).", "Together these used 5.4 vCPU-hours."]}}